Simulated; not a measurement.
{"title": "On BaF₂(111), one Ba atom takes 1 OCH₃ in exchange for the surface's halide", "sort": "ligand exchange", "process": "A model of a step in thermal atomic layer etching. Materials and reagents are varied systematically, so this pair needn't be a known or workable etch.", "surface": "BaF₂(111). The reacting atom is one of the top Ba atoms, chosen for its low coordination. It starts with 7 F as neighbours, of which no F is terminal.", "notation": "Each energy is that of its equation's right side less the left, so it's negative where energy is released. What isn't in square brackets is a gas.", "series": [{"series": "On fluorides and fluorinated surfaces, a metal atom takes 1 OCH₃ in exchange for the surface's halide", "what_changes": "the surface", "here": "BaF₂(111)"}, {"series": "On the (111) face of a fluorite difluoride, a metal atom takes 1 OCH₃ in exchange for the surface's halide", "what_changes": "the compound", "here": "BaF₂"}, {"series": "On BaF₂(111), one Ba atom takes 1 of an anionic ligand in exchange for the surface's halide", "what_changes": "the ligand", "here": "OCH₃"}, {"series": "On BaF₂(111), one Ba atom takes one OCH₃ after another", "what_changes": "their number", "here": 1}], "method": {"slab": "The slab was cut from the crystal, at r²SCAN+rVV10's lattice, as a stoichiometric and nonpolar one whose ending the learned potential PET-MAD chose. Both its sides were relaxed in r²SCAN+rVV10 before its lowest atoms were held. For this record DFT relaxed all but the 18 held atoms of the slab's 81 (Ba₂₇F₅₄), in a periodic cell of 13.07 by 13.07 Å at 60° (1.48 nm²) that is 27.5 Å high.", "dft": "Plane-wave PAW DFT in our DFT code, with a cutoff of 570 eV (around which the plane waves fade out), the Γ point alone, Gaussian smearing of 0.02 eV and a dipole correction. Each gas is one molecule in a box, at the same cutoff. Structures were converged on r²SCAN+rVV10's own forces, to 0.03 eV/Å unless a doubt says otherwise, by our optimiser, in which a learned potential only chooses the next point. Each energy is then a single point with a search for lower electronic states, magnetic ones included. The values in HSE06-D3(BJ), rev-vdW-DF2, RPBE and ωB97M-V are such single points on r²SCAN+rVV10's structures, and not those methods' own minima or saddles. RPBE has no dispersion term, so can put a state that dispersion binds, as it does a large adsorbed molecule, far too high.", "search": "Each changed surface was searched with the potential PET-MAD-S 1.6, learned from r²SCAN without spin, with D3(BJ) added, in 144 to 480 relaxations from random starts, short hot dynamics, ligands placed anew and hops of anions. Only forms in which every ligand is whole and bonded to the reacting atom, and no other metal atom has moved by over 1.6 Å, were counted. Those counts include a deeper search, from new starts and with more moves of anions, for the surface without its Ba atom and 2 F. The vacancy was also searched without the limit on moves, which gained 0.1 eV at most. Molecules' shapes and spins were searched with the learned potential OrbMol-v2. DFT relaxed the lowest one or few of each, and its own lowest is given. A lower form may exist.", "crystal": "The bulk crystal is BaF₂ in the space group Fm-3m, relaxed in r²SCAN+rVV10, with a 6×6×6 mesh of k-points."}, "known_errors": ["This sort missed our check against the temperatures at which chlorosilanes and TiCl₄ begin to etch fluoride powders, which tests only an order. Over 17 cases, the energy of an atom's whole removal from one flat face in r²SCAN+rVV10 put 28 of 38 like pairs (74%) in the measured order, where the mark was 75% and chance gives 50%. Those cases rest on seven slabs, and no other ligand or sort of surface was tested.", "A search with twice the effort and another seed led DFT to a form of one of the changed surfaces over 0.1 eV lower in 11 of 46 repeated cases (by up to 1.33 eV). Those repeats were made without any deeper search. On halides, slabs with 1.5 to 2.1 times the atoms changed 12 cases' energies by 0.076 eV on average (2.1% of their mean size), and by at most 0.22. VASP, on the same structures and where it found the same total moments, changed 26 cases' energies by 0.035 eV on average (1.3% of their mean size), and by at most 0.18. A finer k-mesh changed 24 cases' energies by 0.007 eV on average (0.2% of their mean size), and by at most 0.08.", "With two or more ligands on the atom, one search alone can miss a far lower form. ", "Molecules and crystals passed our check of the changes between like cases, against measured or tabulated enthalpies, which include the vibrations that these energies lack. r²SCAN+rVV10's mean errors, with their shares of the enthalpies' mean size, were 0.17 eV (5%) for 19 sublimations of halides, 0.10 eV (9%) for 13 gaseous dimers and adducts, 0.31 eV (33%) for 9 gas reactions that each exchange two to four F for Cl (half of it from InF₃ alone) and 0.33 eV (35%) for 4 reactions that form gaseous acetylacetonates. In the first two groups its values mostly lie above the enthalpies. On r²SCAN+rVV10's structures the four shares were 4, 8, 50 and 52% in HSE06-D3(BJ); 11, 10, 39 and 46% in rev-vdW-DF2; 43, 42, 41 and 53% in RPBE; 4, 5, 35 and 24% in ωB97M-V.", "Energies are electronic ones, extrapolated to no smearing, with no zero-point, thermal or entropy terms and no spin–orbit coupling. They hold for this slab and coverage, and the slab's size wasn't varied for this case.", "These are differences between minima. No barrier was calculated, nor any decomposition of the ligands, and each gas is the one written molecule, though some would condense or form larger ones."], "values": [{"quantity": "energy to take up the last ligand from its acid", "definition": "[the starting surface] + CH₃OH → [the surface with 1 OCH₃ on its Ba atom and 1 F fewer] + HF", "eV": {"r²SCAN+rVV10": 0.91, "HSE06-D3(BJ)": 0.81, "rev-vdW-DF2": 0.86, "RPBE": 1.02, "ωB97M-V": 0.9}, "agreement": "The 4 methods with dispersion agree on the sign, and span 0.10 eV, or 11% of r²SCAN+rVV10's value. RPBE, without dispersion, has the same sign as r²SCAN+rVV10."}, {"quantity": "energy for the atom to leave with its ligands", "definition": "[the surface with 1 OCH₃ on its Ba atom and 1 F fewer] → [the surface without its Ba atom and 2 F] + BaF(OCH₃)", "eV": {"r²SCAN+rVV10": 5.84, "HSE06-D3(BJ)": 5.78, "rev-vdW-DF2": 5.37, "RPBE": 4.04, "ωB97M-V": 6.04}, "agreement": "The 4 methods with dispersion agree on the sign, and span 0.67 eV, or 11% of r²SCAN+rVV10's value. RPBE, without dispersion, has the same sign as r²SCAN+rVV10."}, {"quantity": "energy for the atom to leave as its plain halide", "definition": "[the starting surface] → [the surface without its Ba atom and 2 F] + BaF₂", "eV": {"r²SCAN+rVV10": 5.99, "HSE06-D3(BJ)": 5.87, "rev-vdW-DF2": 5.5, "RPBE": 4.29, "ωB97M-V": 6.19}, "agreement": "The 4 methods with dispersion agree on the sign, and span 0.69 eV, or 12% of r²SCAN+rVV10's value. RPBE, without dispersion, has the same sign as r²SCAN+rVV10."}, {"quantity": "energy of the whole removal from this site", "definition": "[the starting surface] + CH₃OH → [the surface without its Ba atom and 2 F] + BaF(OCH₃) + HF", "eV": {"r²SCAN+rVV10": 6.75, "HSE06-D3(BJ)": 6.59, "rev-vdW-DF2": 6.23, "RPBE": 5.06, "ωB97M-V": 6.94}, "agreement": "The 4 methods with dispersion agree on the sign, and span 0.71 eV, or 11% of r²SCAN+rVV10's value. RPBE, without dispersion, has the same sign as r²SCAN+rVV10."}, {"quantity": "energy of the whole removal from the bulk crystal", "definition": "[one Ba atom's share of the bulk crystal] + CH₃OH → BaF(OCH₃) + HF", "eV": {"r²SCAN+rVV10": 4.8, "HSE06-D3(BJ)": 4.74, "rev-vdW-DF2": 4.41, "RPBE": 3.55, "ωB97M-V": 4.89}, "agreement": "The 4 methods with dispersion agree on the sign, and span 0.48 eV, or 10% of r²SCAN+rVV10's value. RPBE, without dispersion, has the same sign as r²SCAN+rVV10."}, {"quantity": "energy to take up the last ligand from another reagent", "definition": "[the starting surface] + Si(CH₃)₃(OCH₃) → [the surface with 1 OCH₃ on its Ba atom and 1 F fewer] + SiF(CH₃)₃", "eV": {"r²SCAN+rVV10": 0.36, "HSE06-D3(BJ)": 0.3, "rev-vdW-DF2": 0.36, "RPBE": 0.41, "ωB97M-V": 0.39}, "agreement": "The 4 methods with dispersion agree on the sign, and span 0.09 eV, or 25% of r²SCAN+rVV10's value. RPBE, without dispersion, has the same sign as r²SCAN+rVV10."}, {"quantity": "energy of the whole removal from this site by that reagent", "definition": "[the starting surface] + Si(CH₃)₃(OCH₃) → [the surface without its Ba atom and 2 F] + BaF(OCH₃) + SiF(CH₃)₃", "eV": {"r²SCAN+rVV10": 6.2, "HSE06-D3(BJ)": 6.08, "rev-vdW-DF2": 5.72, "RPBE": 4.45, "ωB97M-V": 6.42}, "agreement": "The 4 methods with dispersion agree on the sign, and span 0.70 eV, or 11% of r²SCAN+rVV10's value. RPBE, without dispersion, has the same sign as r²SCAN+rVV10."}], "states": {"about": "All of these are r²SCAN+rVV10's, unless a key names another method. An atom's number is its place in the cell, and a bonded neighbour is any atom within about 1.3 times the sum of the covalent radii. A slab's gap and edges are those of the whole thin slab at its k-points, surface states and underside included, so they aren't the material's own. Where a molecule has no bound empty level, its LUMO is a state of its box. The dipole is the whole cell's, and is positive where its positive end is on top. Numbers differ from state to state. Positions are those of the reacting atom, its ligands and their bonded neighbours, or of the atoms around a vacancy, with the vacuum along +z.", "each": [{"state": "the starting surface", "formula": "Ba₂₇F₅₄", "bonded_neighbours_Å": {"Ba26": "F46 2.64, F64 2.64, F66 2.64, F72 2.64, F37 2.67, F51 2.67, F59 2.68"}, "bonds_that_tie_it_to_the_surface_Å": {"Ba26": [2.64, 2.64, 2.64, 2.64, 2.67, 2.67, 2.68]}, "bader_charges_e": {"Ba26": 1.72}, "gap_eV": {"r²SCAN+rVV10": 6.94, "HSE06-D3(BJ)": 7.97}, "band_edges_from_the_vacuum_eV": {"r²SCAN+rVV10": {"highest_filled": -7.68, "lowest_empty": -0.74}, "HSE06-D3(BJ)": {"highest_filled": -8.71, "lowest_empty": -0.74}}, "dipole_e_Å": 0.0, "positions_Å": "Ba26 4.36 7.55 13.90; F37 2.18 8.80 12.99; F46 4.36 7.55 11.26; F51 6.54 8.80 12.99; F59 4.36 5.03 12.99; F64 4.36 10.06 14.69; F66 2.18 6.29 14.70; F72 6.53 6.29 14.69"}, {"state": "the surface with 1 OCH₃ on its Ba atom and 1 F fewer", "formula": "Ba₂₇CH₃OF₅₃", "other_starts_relaxed_by_dft_lie_higher_by_eV": [0.0], "bonded_neighbours_Å": {"Ba26": "F63 2.64, F45 2.64, F71 2.64, F65 2.67, F58 2.68, F50 2.68, O81 2.72, C82 3.40"}, "bonds_that_tie_it_to_the_surface_Å": {"Ba26": [2.64, 2.64, 2.64, 2.67, 2.68, 2.68]}, "ligands'_bonds_to_metal_atoms_Å": ["OCH₃: O81–Ba22 2.71, O81–Ba25 2.72, O81–Ba26 2.72"], "rise_from_its_starting_place_Å": 0.0, "bader_charges_e": {"Ba26": 1.7, "O81": -1.28, "sum over the ligands": -0.82}, "gap_eV": {"r²SCAN+rVV10": 4.92, "HSE06-D3(BJ)": 5.71}, "band_edges_from_the_vacuum_eV": {"r²SCAN+rVV10": {"highest_filled": -5.68, "lowest_empty": -0.76}, "HSE06-D3(BJ)": {"highest_filled": -6.48, "lowest_empty": -0.77}}, "dipole_e_Å": 0.02, "positions_Å": "Ba22 -0.01 7.55 13.90; Ba25 2.18 3.77 13.90; Ba26 4.36 7.55 13.90; F45 4.36 7.55 11.26; F50 6.54 8.81 12.99; F58 4.35 5.04 12.99; F63 4.36 10.06 14.70; F65 2.18 8.79 12.99; F71 6.54 6.29 14.70; O81 2.17 6.29 14.90; C82 2.27 6.31 16.28; H83 2.30 5.31 16.74; H84 3.19 6.82 16.65; H85 1.43 6.84 16.78"}, {"state": "CH₃OH", "formula": "CH₄O", "bonded_neighbours_Å": {"H1": "O2 0.96"}, "bader_charges_e": {"H1": 0.56, "O2": -1.11}}, {"state": "HF", "formula": "HF", "bonded_neighbours_Å": {"H1": "F2 0.92"}, "bader_charges_e": {"H1": 0.72, "F2": -0.72}}, {"state": "the surface without its Ba atom and 2 F", "formula": "Ba₂₆F₅₂", "other_starts_relaxed_by_dft_lie_higher_by_eV": [0.3, 0.53], "bonded_neighbours_Å": {"F36": "Ba22 2.51, Ba24 2.61, Ba5 2.62", "F50": "Ba20 2.52, Ba26 2.61, Ba12 2.62", "F58": "Ba25 2.57, Ba19 2.57, Ba16 2.67", "F45": "Ba16 2.54, Ba5 2.54, Ba12 2.54", "F62": "Ba24 2.49, Ba26 2.49", "Ba22": "F36 2.51, F52 2.56, F28 2.57, F65 2.59, F43 2.64, F67 2.64", "Ba20": "F50 2.52, F52 2.55, F51 2.57, F64 2.59, F69 2.64, F67 2.64", "Ba25": "F56 2.52, F61 2.56, F58 2.57, F63 2.59, F66 2.63, F43 2.64"}, "gap_eV": {"r²SCAN+rVV10": 5.94, "HSE06-D3(BJ)": 6.9}, "dipole_e_Å": 0.22, "positions_Å": "Ba20 8.79 7.68 13.81; Ba22 13.00 7.68 13.81; Ba25 15.29 3.61 13.82; F36 15.06 8.87 12.99; F45 17.43 7.53 10.93; F50 6.73 8.87 12.99; F58 17.43 4.80 13.03; F62 17.43 10.73 15.13"}, {"state": "BaF(OCH₃)", "formula": "BaCH₃OF", "bonded_neighbours_Å": {"Ba1": "F2 2.22, O3 2.25"}, "bader_charges_e": {"Ba1": 1.6, "F2": -0.82, "O3": -1.3}, "homo_lumo_gap_eV": {"r²SCAN+rVV10": 4.01, "HSE06-D3(BJ)": 4.41}, "positions_Å": "Ba1 8.96 7.79 7.12; F2 9.67 6.64 8.88; O3 7.71 9.63 7.51; C4 6.97 10.70 8.00; H5 6.37 11.17 7.21; H6 6.27 10.39 8.80; H7 7.61 11.48 8.42"}, {"state": "BaF₂", "formula": "BaF₂", "bonded_neighbours_Å": {"Ba1": "F3 2.21, F2 2.21"}, "bader_charges_e": {"Ba1": 1.63, "F3": -0.81}}, {"state": "Si(CH₃)₃(OCH₃)", "formula": "SiC₄H₁₂O", "bonded_neighbours_Å": {"Si1": "O14 1.65, C6 1.86, C10 1.87, C2 1.87"}, "bader_charges_e": {"Si1": 3.05, "C10": -0.73, "O14": -1.42}}, {"state": "SiF(CH₃)₃", "formula": "SiC₃H₉F", "bonded_neighbours_Å": {"Si1": "F2 1.61, C11 1.86, C3 1.86, C7 1.86"}, "bader_charges_e": {"Si1": 3.06, "F2": -0.88, "C11": -0.75}}]}, "run_times": ["r²SCAN+rVV10 relaxation in our DFT code, with the learned potential PET-MAD choosing the steps, 9 runs (78 to 85 atoms): 27 to 78 s each on 16 vCPUs (AMD EPYC, Intel Xeon).", "r²SCAN+rVV10 single point in our DFT code, with a search for lower electronic states, 9 runs (78 to 85 atoms): 38 to 90 s each on 16 vCPUs (AMD EPYC, Intel Xeon 6975P-C).", "search for low forms with the learned potential PET-MAD and D3(BJ), 5 runs (78 to 85 atoms): 840 to 1,252 s each on 16 vCPUs (AMD EPYC, Intel Xeon).", "search for low forms with the learned potential PET-MAD and D3(BJ) (81 atoms): 1,353 s on 32 vCPUs (AMD EPYC).", "rev-vdW-DF2 single point in our DFT code, with a search for lower electronic states, 4 runs (78 to 85 atoms): 28 to 48 s each on 16 vCPUs (AMD EPYC).", "RPBE single point in our DFT code, with a search for lower electronic states, 4 runs (78 to 85 atoms): 19 to 64 s each on 16 vCPUs (AMD EPYC, Intel Xeon).", "HSE06-D3(BJ) single point in our DFT code, with a search for lower electronic states, 2 runs (78 to 81 atoms): 11 to 14 s each on one H200.", "ωB97M-V single point in our DFT code, with a search for lower electronic states, 3 runs (78 to 81 atoms): 24 to 29 s each on one H200.", "HSE06-D3(BJ) single point in our DFT code, with a search for lower electronic states, 2 runs (78 to 85 atoms): 15 to 17 s each on one H100.", "ωB97M-V single point in our DFT code, with a search for lower electronic states (85 atoms): 39 s on one H100.", "search for a molecule's low forms with the learned potential OrbMol-v2, 6 runs (2 to 18 atoms): 9 to 34 s each on 8 vCPUs (AMD EPYC, Intel Xeon).", "r²SCAN+rVV10 relaxation of a molecule in our DFT code, with the learned potential OrbMol-v2 choosing the steps, 6 runs (2 to 18 atoms): 12 to 143 s each on 16 vCPUs (AMD EPYC, Intel Xeon).", "r²SCAN+rVV10 single point of a molecule in our DFT code, with a search for lower electronic states, 6 runs (2 to 18 atoms): 32 to 57 s each on 8 vCPUs (AMD EPYC).", "rev-vdW-DF2 single point of a molecule in our DFT code, with a search for lower electronic states, 6 runs (2 to 18 atoms): 18 to 46 s each on 8 vCPUs (AMD EPYC).", "RPBE single point of a molecule in our DFT code, with a search for lower electronic states, 6 runs (2 to 18 atoms): 9 to 26 s each on 8 vCPUs (AMD EPYC).", "HSE06-D3(BJ) single point of a molecule in our DFT code, with a search for lower electronic states, 4 runs (2 to 14 atoms): 19 to 38 s each on 8 vCPUs (AMD EPYC).", "ωB97M-V single point of a molecule in our DFT code, with a search for lower electronic states, 3 runs (2 to 6 atoms): 58 to 80 s each on 8 vCPUs (AMD EPYC).", "HSE06-D3(BJ) single point of a molecule in our DFT code, with a search for lower electronic states (7 atoms): 13 s on one H100.", "ωB97M-V single point of a molecule in our DFT code, with a search for lower electronic states (7 atoms): 19 s on one H100.", "HSE06-D3(BJ) single point of a molecule in our DFT code, with a search for lower electronic states (18 atoms): 10 s on one H200.", "ωB97M-V single point of a molecule in our DFT code, with a search for lower electronic states, 2 runs (14 to 18 atoms): 18 to 20 s each on one H200.", "a run of our DFT code that needed more memory (14 atoms): 55 s on 8 vCPUs (AMD EPYC).", "r²SCAN+rVV10 single point of the bulk crystal in our DFT code, with a search for lower electronic states (3 atoms): 4 s on 16 vCPUs (AMD EPYC).", "rev-vdW-DF2 single point of the bulk crystal in our DFT code, with a search for lower electronic states (3 atoms): 3 s on 16 vCPUs (AMD EPYC).", "RPBE single point of the bulk crystal in our DFT code, with a search for lower electronic states (3 atoms): 4 s on 16 vCPUs (AMD EPYC).", "HSE06-D3(BJ) single point of the bulk crystal in our DFT code, with a search for lower electronic states (3 atoms): 32 s on 16 vCPUs (AMD EPYC).", "ωB97M-V single point of the bulk crystal in our DFT code, with a search for lower electronic states (3 atoms): 19 s on one H200."]}